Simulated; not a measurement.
{"property": "XPS core-level shifts at a defect", "host": "Hf₀.₅Zr₀.₅O₂ in hafnia's polar orthorhombic form, with Hf and Zr in alternate (001) planes", "formula": "HfZrO4", "space_group": "Pc", "defect": "Ga on a site of Hf next to N on a site of O", "symbol": "Ga_Hf–N_O(-2)", "charge": -2, "series": ["Core-level shifts of Ga in Hf₀.₅Zr₀.₅O₂ in hafnia's polar orthorhombic form, with Hf and Zr in alternate (001) planes", "Core-level shifts of N in Hf₀.₅Zr₀.₅O₂ in hafnia's polar orthorhombic form, with Hf and Zr in alternate (001) planes", "Core-level shifts of the host's atoms around a guest on a site of Hf next to N on a site of O in Hf₀.₅Zr₀.₅O₂ in hafnia's polar orthorhombic form, with Hf and Zr in alternate (001) planes"], "method": "Every value is calculated by DFT, and not measured, in the plane-wave PAW program VASP 6.6.1. The cell has 144 sites, on a lattice from r²SCAN in our DFT code, with one mean-value k-point, a cutoff of 410 eV, a finer grid for the density than usual and the PAW files Ga_d_GW, Hf_sv_GW, N, O and Zr_sv. The start is the lowest state of this charge in an earlier search of many sites, shapes and spins, in r²SCAN and HSE06. Its relaxation is in the meta-GGA r²SCAN, as a closed shell. That state's bonds, charges and core levels are used to choose at most three atoms, within 5.5 Å of the defect. On that structure, r²SCAN, the screened hybrid HSE06 and the GGA PBEsol give each one's binding energy as the difference of two total energies (ΔSCF), without and with a whole core hole. Its electron leaves the cell, the valence electrons relax, and the atoms and the other core electrons are held. The hole has no spin, and there is no spin–orbit coupling. Such an energy holds a constant of the PAW file, so only its shift is given, from a reference in the same supercell. Our own code aligns each cell with the perfect one by its far atoms' core levels, and takes out the potential of a charged defect's images, as Kumagai and Oba's point charges (Phys. Rev. B 89, 195205) in the crystal's calculated static permittivity. Bader charges are from critic2, with the smooth valence density summed in the whole density's basins, so they can differ from all-electron ones. The warm-ups start from neutral atoms' density, which in a charged cell draws a harmless warning from VASP's mixer (BRMIX).", "definitions": "A positive shift is to a higher binding energy. It's that between two peaks of one sample, with one Fermi level, in the limit of few defects. A defect that moves the Fermi level also moves all the peaks together, which isn't counted. A charged defect's own potential is counted, with no screening by free carriers or by a nearby defect of the other sign. The initial-state part is from the Kohn–Sham core level in the ground state, and the screening part is the rest, which is negative where the electrons screen the hole better than at the reference. The final state is the one that an SCF with a closed shell reached, and there are no satellites, widths or intensities. Few atoms lie beside a dilute defect, so a shift doesn't show that its peak could be seen. A small v is a vacancy.", "lab_check": "This method missed its lab check, whose mark was a mean miss of 25%. On 36 shifts of a host's atom with one or two known bonds changed, r²SCAN's mean miss was 0.63 eV, or 56% of the measured shifts' mean size (59% in HSE06 and 52% in PBEsol). Of the 34 that were measured at 0.3 eV or more, it gave 33 the right sign and 1 almost no shift, but it gave the smaller shift of Si–H in silicon the wrong sign. All are lines of O, C, Si, Ge or As, so no metal's line was checked, and none was measured at a lone defect in a bulk crystal. They are of the same bond at a surface, at an interface or in a film, where its strain, screening and charge differ. Our shift was too large in 13 of the 14 where our defect was charged (mostly O–H), and too small in 15 of the 22 where it was neutral. On 6 shifts between two forms of a guest, mostly in heavily doped or implanted samples, r²SCAN's mean miss was 2.55 eV (89%), with every sign right. Most of that miss is from two shifts in SiO₂ between forms of opposite charge, which it made about 2.5 times too large.", "known_error": "In our tests in r²SCAN, a cell about twice as large moved 35 shifts at 16 charged defects by a mean 0.02 eV (1.5% of their mean size) and at most 0.08, and 12 shifts at 6 neutral ones by a mean 0.04 eV (6%) and at most 0.15, at a deep defect in silicon. A cutoff of 600 eV with harder PAW files for the light elements moved 20 shifts by a mean 0.01 eV (0.7%). Like atoms' core levels in the perfect cells differ by up to 0.04 eV, and mostly by under 0.01, so a shift of under 0.1 eV means little. Searching 61 defects again, with three times the random moves, found a lower state at 7 of their 183 stable charges (4%).", "notes": ["In our tests on a few gas molecules, this PAW file for Hf, with its frozen core, made Hf 4f shifts from the HfO₂ molecule's line about 0.3 eV (19%) larger than all-electron ΔSCF's in PySCF."], "lines": [{"line": "Ga 2p", "atom": "Ga1", "which": "the defect's own Ga", "neighbours_in_r²SCAN": "4 O at 1.94 to 2.30 Å and 1 N at 1.95 Å", "Bader_charge_in_r²SCAN_e": 1.88, "against": "the line of Ga_Hf(-1) in the same crystal", "shift_eV": {"r²SCAN": -0.42, "HSE06": -0.45, "PBEsol": -0.38}, "agreement_between_methods": "The three methods agree on the sign. They span 0.07 eV, or 17% of their mean size.", "parts_in_r²SCAN_eV": {"initial_state": -0.25, "screening": -0.17}, "alignment_and_images_included_in_r²SCAN_eV": -0.12, "reference_sites_in_r²SCAN": [{"neighbours": "6 O at 1.95 to 2.25 Å", "Bader_charge_e": 1.98}]}, {"line": "N 1s", "atom": "N2", "which": "the defect's own N", "neighbours_in_r²SCAN": "1 Ga at 1.95 Å, 2 Zr at 2.14 to 2.22 Å and 1 Hf at 2.19 Å", "Bader_charge_in_r²SCAN_e": -1.62, "against": "the line of N_O(-1) in the same crystal", "shift_eV": {"r²SCAN": 0.04, "HSE06": 0.03, "PBEsol": 0.06}, "agreement_between_methods": "The three methods agree that it's within 0.1 eV of zero. They span 0.03 eV.", "parts_in_r²SCAN_eV": {"initial_state": 0.15, "screening": -0.11}, "alignment_and_images_included_in_r²SCAN_eV": -0.2, "reference_sites_in_r²SCAN": [{"neighbours": "2 Hf at 2.09 to 2.18 Å, 2 Zr at 2.10 to 2.17 Å and 4 O at 2.57 to 2.69 Å", "Bader_charge_e": -1.67}]}, {"line": "Hf 4f", "atom": "Hf7", "which": "the Hf whose bonds the defect changes most, or one of several such, which is on or near a site of its own, 2.2 Å from the nearest part of the defect", "neighbours_in_r²SCAN": "6 O at 2.04 to 2.30 Å and 1 N at 2.19 Å", "Bader_charge_in_r²SCAN_e": 2.63, "against": "the line of Hf in the perfect crystal", "shift_eV": {"r²SCAN": -0.74, "HSE06": -0.78, "PBEsol": -0.69}, "agreement_between_methods": "The three methods agree on the sign. They span 0.09 eV, or 12% of their mean size.", "parts_in_r²SCAN_eV": {"initial_state": -0.67, "screening": -0.07}, "alignment_and_images_included_in_r²SCAN_eV": -0.32, "reference_sites_in_r²SCAN": [{"neighbours": "7 O at 2.04 to 2.25 Å", "Bader_charge_e": 2.67}]}], "structure_in_r²SCAN": {"shape": "One Ga lies 0.35 Å from a 7-fold site of Hf, with 4 O at 1.94 to 2.30 Å and 1 N at 1.95 Å. One N lies on a 4-fold site of O, with 1 Ga at 1.95 Å, 2 Zr at 2.14 to 2.22 Å, 1 Hf at 2.19 Å and 5 O at 2.62 to 2.75 Å. Those two atoms are 1.95 Å apart. The site of O that holds N is of kind 1 of 4, which has 2 Hf at 2.12 to 2.24 Å and 2 Zr at 2.15 to 2.26 Å in the perfect crystal.", "largest_force_eV_per_Å": 0.03, "triplet_above_the_closed_shell_at_this_structure_and_k_point_eV": 4.06, "nearest_and_most_shifted_atoms": {"columns": "atom, x, y and z (Å from the defect's middle), Bader charge (e), and initial-state shift (eV; Ga 2p, Hf 4f, N 1s, O 1s and Zr 3d) from its own site in the perfect crystal, or for one of the defect's own atoms from its reference", "rows": ["Ga1 0.663 0.562 -0.440 +1.88 -0.25", "N2 -0.663 -0.562 0.440 -1.62 +0.15", "O3 -0.222 1.999 -1.391 -1.32 -0.24", "O4 1.237 1.398 1.226 -1.32 -0.26", "O5 2.342 1.322 -1.360 -1.32 -0.20", "Zr6 0.353 -1.924 1.742 +2.61 -0.68", "Hf7 -1.909 -1.949 -0.715 +2.63 -0.67", "Zr8 -2.218 0.320 1.750 +2.62 -0.51", "O9 2.010 -0.995 0.587 -1.32 -0.56", "O10 1.805 -1.130 -2.009 -1.33 -0.75", "O11 -1.028 -0.795 -2.148 -1.29 -0.75", "O12 -1.424 -2.995 1.100 -1.33 -0.30", "O13 -0.885 -0.627 3.103 -1.35 -0.21", "O14 -3.365 -1.048 0.543 -1.35 -0.30", "O15 -1.444 2.116 1.144 -1.33 -0.27", "O16 -0.228 -3.084 -1.471 -1.33 -0.36", "Zr17 0.361 -1.975 -3.228 +2.68 -0.45", "Zr18 -2.281 0.337 -3.266 +2.66 -0.43"]}, "references": {"Ga_Hf(-1)": "One Ga lies on a 7-fold site of Hf, with 6 O at 1.95 to 2.25 Å.", "N_O(-1)": "One N lies on a 4-fold site of O, with 2 Hf at 2.09 to 2.18 Å, 2 Zr at 2.10 to 2.17 Å and 4 O at 2.57 to 2.69 Å. The site of O that holds N is of kind 1 of 4, which has 2 Hf at 2.12 to 2.24 Å and 2 Zr at 2.15 to 2.26 Å in the perfect crystal."}, "primitive_cell_Å": ["0.0000 5.0511 0.0000", "-0.0077 0.0000 5.0781", "5.2654 0.0000 -0.0080"], "supercell_matrix": [[-2, 1, -1], [1, -2, -1], [-1, -2, 1]], "nearest_image_Å": 12.5}, "run_times": ["r²SCAN relaxation in VASP, with core levels and a triplet's single point, 3 runs (144 atoms): 716 to 1,345 s each on 16 vCPUs (AMD EPYC, Intel Xeon).", "r²SCAN relaxation of the perfect cell in VASP, with core levels (144 atoms): 273 s on 16 vCPUs (Intel Xeon).", "r²SCAN single point in VASP, and its Bader charges in critic2, 4 runs (144 atoms): 282 to 451 s each on 16 vCPUs (AMD EPYC, Intel Xeon).", "r²SCAN single points without a core hole and with each, in VASP, from a semilocal warm-up, 5 runs (144 atoms): 418 to 2,320 s each on 16 vCPUs (AMD EPYC, Intel Xeon).", "HSE06 single point without a core hole, in VASP, from a semilocal warm-up, 4 runs (144 atoms): 1,380 to 1,642 s each on 16 vCPUs (AMD EPYC, Intel Xeon).", "HSE06 single point with a core hole, in VASP, from a semilocal warm-up, 10 runs (144 atoms): 1,378 to 1,875 s each on 16 vCPUs (AMD EPYC, Intel Xeon).", "PBEsol single points without a core hole and with each, in VASP, from a semilocal warm-up, 5 runs (144 atoms): 225 to 793 s each on 16 vCPUs (AMD EPYC).", "PBEsol single point without a core hole, in VASP, from a semilocal warm-up (144 atoms): 182 s on 16 vCPUs (AMD EPYC)."]}